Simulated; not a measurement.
{"formula": "Li2DySbS4", "space_group": "P2/m", "property": "relaxed structure and formation energy", "method": {"name": "r²SCAN", "program": "our DFT code", "known_error": "On compounds of trivalent lanthanides with 4f in the core in our tests, it missed measured volumes by 1.5% and five formation enthalpies by 0.1 eV per atom on average. Its competing phases and elements may have used any of our builds. Put on one zero, their energies agreed within 0.13 meV per atom in nine of ten, but about one magnetic run in fifty ended in another state."}, "notes": ["A learned potential took the relaxation's first steps, and DFT finished it. No distortion of lower symmetry was looked for, except any that an order of spins or orbitals brings, so the crystal may be unstable against one.", "The values with spin–orbit coupling rest on a further run, with no atom moved. All the others leave it out.", "The hull is built from a list of measured and predicted phases of these elements, in the same method. Most of those were relaxed by a learned potential and then loosely by DFT, which in a few left the potential's cell as it was.", "A label such as Li1 counts that element's sites, in the structure's order.", "The formation energy is relative to bcc Li, hcp Dy (taken without spin, though weak 5d moments would lower that metal by about 20 meV per atom in r²SCAN with 4f frozen), rhombohedral Sb and orthorhombic S₈.", "Our list of phases has no other structure of this formula, so none was compared.", "Dy is calculated as trivalent, with its 4f electrons held in the core, so their moment and levels are left out. Its PAW file is pslibrary's, regenerated with an added f projector that was set by agreement with VASP.", "Holding 4f in the core leaves false steps in formation energy from one lanthanide to the next. The energy above the hull mostly cancels these steps. A frozen 4f shell overstates the lanthanides' contraction. In our r²SCAN tests against measured cells, insulators' volumes were typically 2% too large with Pr or Nd and 1 to 2% too small with Dy to Tm, against 0.5% too large with Y, La or Lu.", "The gap in r²SCAN is typically 20 to 30% too narrow, by our tests.", "Its values with spin–orbit coupling are our DFT code's without it, plus the changes that VASP finds in r²SCAN, since our DFT code can't add it with our PAW files that hold 4f electrons in the core."], "values": {"formation_energy_eV_per_atom": -1.427, "energy_above_hull_meV_per_atom": 30, "band_gap_eV": 1.71, "gap_is_direct": false, "least_direct_gap_eV": 2.1, "density_g_per_cm3": 4.33, "volume_Å3_per_atom": 20.43, "magnetic_order_without_4f_moments": "none", "formation_energy_with_spin_orbit_eV_per_atom": -1.421, "band_gap_with_spin_orbit_eV": 1.66, "least_direct_gap_with_spin_orbit_eV": 2.05, "dimensions_of_bonding": 3, "is_polar": false, "nearest_neighbours_Å": {"Li–S": 2.71, "Dy–S": 2.73, "Sb–S": 2.74}, "neighbours": {"Li1": "6 S (4 at 2.71 and 2 at 2.75 Å) [LiS₆ octahedron]", "Li2": "6 S (4 at 2.73 and 2 at 2.75 Å) [LiS₆ octahedron]", "Dy": "6 S (4 at 2.73 and 2 at 2.74 Å) [DyS₆ octahedron]", "Sb": "6 S (2 at 2.74 and 4 at 2.75 Å) [SbS₆ octahedron]", "S1": "3 Li (2 at 2.73 and 1 at 2.75 Å), 2 Dy at 2.73 Å and 1 Sb at 2.74 Å", "S2": "3 Li (2 at 2.71 and 1 at 2.75 Å), 1 Dy at 2.74 Å and 2 Sb at 2.75 Å"}, "shortest_distances_of_other_pairs_Å": {"Li–Dy": 3.83, "Li–Sb": 3.83, "Li–Li": 3.89, "Dy–Dy": 3.89, "Sb–Sb": 3.89, "Dy–Sb": 3.91}, "lowest_mixture_of_other_formulas": [{"formula": "LiDyS2", "space_group": "R-3m", "share_of_atoms": 0.5, "formation_energy_eV_per_atom": -2.126, "structure_is_from": "the Materials Project"}, {"formula": "LiSbS2", "space_group": "Pnma", "share_of_atoms": 0.5, "formation_energy_eV_per_atom": -0.787, "structure_is_from": "our own calculations"}], "energy_above_that_mixture_meV_per_atom": 30}, "structure": {"cell": {"a": 6.588, "b": 3.891, "c": 6.791, "beta": 110.13}, "sites": [["Li", "1a", 0, 0, 0], ["Li", "1f", 0, 0.5, 0.5], ["Dy", "1e", 0.5, 0.5, 0], ["Sb", "1g", 0.5, 0, 0.5], ["S", "2m", 0.2504, 0, 0.7494], ["S", "2n", 0.2468, 0.5, 0.2462]], "relaxed_in": "r²SCAN", "before_relaxation": {"source": "a calculated one from the Alexandria database", "space_group": "P2/m", "cell": {"a": 6.597, "b": 3.906, "c": 6.809, "beta": 110.12}, "sites": [["Li", "1a", 0, 0, 0], ["Li", "1f", 0, 0.5, 0.5], ["Dy", "1e", 0.5, 0.5, 0], ["Sb", "1g", 0.5, 0, 0.5], ["S", "2m", 0.2494, 0, 0.7495], ["S", "2n", 0.2456, 0.5, 0.2461]]}}, "notes_on_the_results": {"notes": ["Through its 6 S, Li1 shares edges with 6 Li, 4 Dy and 2 Sb, and corners with 6 Sb. Through its 6 S, Li2 shares edges with 6 Li, 2 Dy and 4 Sb, and corners with 6 Dy. Through its 6 S, Dy shares edges with 6 Li, 2 Dy and 4 Sb, and corners with 6 Li. Through its 6 S, Sb shares edges with 6 Li, 4 Dy and 2 Sb, and corners with 6 Li.", "No moments survive from a start with parallel spins.", "The band gap is indirect, from the zone-boundary point k = (0, 0.5, 0) to the zone-boundary point k = (0.5, 0, 0). The least direct gap lies at the zone-boundary point k = (0, 0, 0.5). Here k is in the reciprocal axes of the conventional cell.", "In VASP's r²SCAN, the gap with spin–orbit coupling is 1.67 eV, against 1.71 eV without it."]}, "run_times": {"relaxation_and_ground_state": ["The learned potential PET-OMat, first guess at the structure, which DFT may not use (8 atoms): 10 s on 4 vCPUs (AMD EPYC).", "Our DFT code, r²SCAN single point, 2 runs (8 atoms): 12 s (54 k-points, spin-polarised) and 15 s (240 k-points) on 4 vCPUs (Intel Xeon).", "Our DFT code, r²SCAN relaxation (8 atoms, 54 k-points, 6 steps): 17 s on 4 vCPUs (Intel Xeon).", "Our DFT code, r²SCAN single point with band energies, 3 runs (8 atoms, 54 k-points): from 11 s (bands at 10 k-points) to 19 s (bands at 136 k-points) on 4 vCPUs (Intel Xeon), summing to 45 s."]}}